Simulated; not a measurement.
{"series": "Capture at the (0/-1) level of P_Ge in SiGe, ordered as zinc blende (the real alloy is random), alone and with a neighbouring defect", "what_changes": "the neighbour", "about": "These values are gathered from the members' own records, and the series may have further members that aren't given here. A pair of members is compared in the methods that have both. The methods disagree on it if two put it in opposite orders, each by more than any stated margin, and it's otherwise too close to tell if one is within that margin. Signs are counted likewise. A percentage is null where the mean size is within the margin. Agreement between methods doesn't show that they're right.", "quantities": [{"quantity": "the level above the valence band, in eV", "methods_and_checks": ["DFT, in supercells of 120 to 224 sites, with the screened hybrid HSE06, r²SCAN with 1/ε∞ of exact exchange (DD-r²SCAN), the middle-range hybrid HISS and plain r²SCAN. Each has its own band edges and its own curves, along the line between the two charges' minima. A small v is a vacancy. HSE06's levels passed their lab check, missing 55 measured ones, mostly in Si, Ge and GaN, by 0.13 eV on average (10% of the gap), while HISS's and r²SCAN's failed it. HSE06's differences within a host missed by 0.14 eV, nearly their own mean size, its only three in oxides were about 0.4 eV too shallow, and no gate oxide or silicon nitride was checked."], "members": [{"member": "P_Ge–v_Si", "note": "Its own record has further notes.", "HSE06": 0.47, "DD-r²SCAN": 0.42, "r²SCAN": 0.28}, {"member": "C_Si–P_Ge", "note": "Its own record has further notes. The search for starts, in HSE06 or r²SCAN, met a state well under its own lowest C_Si–P_Ge(0), at this charge or another, in which the host had rearranged further or another defect had formed. That state wasn't taken as a start. The search for starts, in HSE06 or r²SCAN, met a state well under its own lowest C_Si–P_Ge(-1), at this charge or another, in which the host had rearranged further or another defect had formed. That state wasn't taken as a start.", "HSE06": 0.94, "DD-r²SCAN": 0.96, "HISS": 1.25, "r²SCAN": 0.73}]}, {"quantity": "the mean of the two charges' relaxation energies, in eV", "methods_and_checks": ["DFT, in supercells of 120 to 224 sites, with the screened hybrid HSE06, r²SCAN with 1/ε∞ of exact exchange (DD-r²SCAN), the middle-range hybrid HISS and plain r²SCAN. Each has its own band edges and its own curves, along the line between the two charges' minima. A small v is a vacancy. These missed their lab check: 20 in HSE06, mostly in GaN, were too large by 0.17 eV on average (53% of their mean), as an offset and not a factor, though changes within a host were good to 28%."], "members": [{"member": "P_Ge–v_Si", "note": "Its own record has further notes.", "HSE06": 0.16, "DD-r²SCAN": 0.14, "HISS": 0.17, "r²SCAN": 0.09}, {"member": "C_Si–P_Ge", "note": "Its own record has further notes.", "HSE06": 0.14, "DD-r²SCAN": 0.13, "HISS": 0.16, "r²SCAN": 0.12}], "agreement": {"margin": 0.03, "all methods": {"on_each_member's_sign": {"agree": 2, "disagree": 0}, "on_each_pair's_order": {"agree": 0, "disagree": 0, "too_close_to_tell": 1}}, "DD-r²SCAN against HSE06": {"on_each_member's_sign": {"agree": 2, "disagree": 0}, "on_each_pair's_order": {"agree": 0, "disagree": 0, "too_close_to_tell": 1}, "mean_difference": -0.015, "mean_absolute_difference_as_percent_of_the_mean_size": 10.0, "mean_absolute_difference_in_changes_between_members_as_percent_of_their_mean_size": null}, "HISS against HSE06": {"on_each_member's_sign": {"agree": 2, "disagree": 0}, "on_each_pair's_order": {"agree": 0, "disagree": 0, "too_close_to_tell": 1}, "mean_difference": 0.015, "mean_absolute_difference_as_percent_of_the_mean_size": 10.0, "mean_absolute_difference_in_changes_between_members_as_percent_of_their_mean_size": null}, "r²SCAN against HSE06": {"on_each_member's_sign": {"agree": 2, "disagree": 0}, "on_each_pair's_order": {"agree": 0, "disagree": 0, "too_close_to_tell": 1}, "mean_difference": -0.045, "mean_absolute_difference_as_percent_of_the_mean_size": 30.0, "mean_absolute_difference_in_changes_between_members_as_percent_of_their_mean_size": null}}}, {"quantity": "the classical barrier to capturing an electron, in eV, where the level is in the gap and the curves give one under 2.5", "methods_and_checks": ["DFT, in supercells of 120 to 224 sites, with the screened hybrid HSE06, r²SCAN with 1/ε∞ of exact exchange (DD-r²SCAN), the middle-range hybrid HISS and plain r²SCAN. Each has its own band edges and its own curves, along the line between the two charges' minima. A small v is a vacancy. These missed their lab check: half of 16 in HSE06 were 0.12 to 2.3 eV where the measured activation energy is under 0.09, so a high one doesn't show that the real capture is slow."], "members": [{"member": "P_Ge–v_Si", "note": "Its own record has further notes. DD-r²SCAN's rests on an extended curve."}, {"member": "C_Si–P_Ge", "note": "Its own record has further notes.", "HSE06": 0.0, "DD-r²SCAN": 0.0, "HISS": 0.0, "r²SCAN": 0.01}]}, {"quantity": "the classical barrier to capturing a hole, in eV, where the level is in the gap and the curves give one under 2.5", "methods_and_checks": ["DFT, in supercells of 120 to 224 sites, with the screened hybrid HSE06, r²SCAN with 1/ε∞ of exact exchange (DD-r²SCAN), the middle-range hybrid HISS and plain r²SCAN. Each has its own band edges and its own curves, along the line between the two charges' minima. A small v is a vacancy. These missed their lab check: half of 16 in HSE06 were 0.12 to 2.3 eV where the measured activation energy is under 0.09, so a high one doesn't show that the real capture is slow."], "members": [{"member": "P_Ge–v_Si", "note": "Its own record has further notes. HSE06's is 0.2 to 0.3, by where the extension begins. HISS's rests on an extended curve."}, {"member": "C_Si–P_Ge", "note": "Its own record has further notes. HSE06's, DD-r²SCAN's and r²SCAN's rest on an extended curve."}]}]}